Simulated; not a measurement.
{"formula": "CsMoCl6", "space_group": "R3m", "property": "Bader charges", "method": {"name": "r²SCAN+U+rVV10 (U = 2.7 eV on Mo), with Bader's analysis of the density", "program": "our DFT code", "known_error": "In our tests on over 100 crystals, our DFT code's and VASP's mean charges of an element differed by 0.01 e in the median, and by about 0.3 e at most, in perchlorates, where our DFT code's match a calculation with all the electrons."}, "notes": ["A Bader charge is not an oxidation state: in a salt it's usually smaller, and in an alloy it also counts how the atoms share the space.", "Our own script averages the atoms' charges, and gives any maximum of the density on a bond between two like atoms of a non-metal or metalloid to those atoms.", "The remaining notes are on the crystal's structure and ground state.", "r²SCAN+U+rVV10 can choose the wrong magnetic order, or give one to a crystal that really has none.", "With a U, an order of the d orbitals can distort a crystal far more than it really does."], "caution": "The crystal's structure or ground state is in some doubt; see the notes after the results.", "values": {"mean_charges_e": {"Cs": 0.89, "Mo": 2.18, "Cl": -0.51}, "mean_basin_volumes_Å3": {"Cs": 34.4, "Mo": 11.2, "Cl": 31.1}}, "structure": {"cell": {"a": 7.108, "c": 17.384}, "sites": [["Cs", "3a", 0, 0, 0], ["Mo", "3a", 0, 0, 0.249], ["Cl", "9b", 0.156, 0.844, 0.3265], ["Cl", "9b", 0.1769, 0.8231, 0.8389]], "relaxed_in": "r²SCAN+U+rVV10 (U = 2.7 eV on Mo)", "starting_structure": "a calculated one, made by putting other elements into a structure from the Materials Project or the Crystallography Open Database and relaxing it with the learned potential PET-OMat"}, "ground_state": {"method": "r²SCAN+U+rVV10", "program": "our DFT code", "energy_above_hull_meV_per_atom": 38, "magnetic_order": "ferromagnetic"}, "notes_on_the_results": {"notes": ["The basins leave out 8% of the cell, where the density is under 0.001 electrons per bohr³.", "The remaining notes are on the crystal's structure and ground state.", "The crystal's structure is within 0.1 Å of space group F-43m.", "The crystal's relaxation began in space group F-43m with 8 atoms in the primitive cell, and didn't keep that symmetry.", "Another structure of this formula, one built by analogy with a form of CsWCl₆, in space group C2/c, lies 36 meV per atom below the crystal.", "The gap in r²SCAN+U+rVV10 may be too narrow, but a U on Mo or W can also open a gap in a crystal that is really a metal."]}, "run_times": {"this_property": ["Our DFT code, r²SCAN+U+rVV10 single point with Bader charges (8 atoms, 6×6×6 k-mesh, spin-polarised): 86 s on 4 vCPUs (Intel Xeon)."]}}